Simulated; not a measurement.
{"formula": "HfTaFe2", "space_group": "P4/mmm", "property": "altermagnetism and spin splitting", "method": {"name": "r²SCAN", "program": "dft", "known_error": "Its classing of a given order agreed with a second analysis for all 137 antiferromagnets in our tests, so it is as sure as the calculated order and structure."}, "notes": ["The values leave out spin–orbit coupling.", "The remaining notes are on the crystal's structure and ground state.", "r²SCAN puts the magnetic metals Cr, Fe and Co too low in energy beside many of their compounds, so one that has been made can seem unstable, most of all where that element is among its competing phases.", "r²SCAN can give a metal moments that are too large, or that the real one lacks, and can choose the wrong order."], "caution": "The crystal's structure or ground state is in some doubt; see the notes after the results.", "values": {"is_altermagnet": false, "largest_spin_moment_within_a_sphere_μB": 1.4}, "structure": {"cell": {"a": 3.08, "c": 6.284}, "sites": [["Hf", "1a", 0, 0, 0], ["Ta", "1b", 0, 0, 0.5], ["Fe", "2h", 0.5, 0.5, 0.2638]], "relaxed_in": "r²SCAN", "starting_structure": "a calculated one from the Alexandria database"}, "ground_state": {"method": "r²SCAN", "program": "dft", "energy_above_hull_meV_per_atom": 103, "magnetic_order": "antiferromagnetic"}, "notes_on_the_results": {"notes": ["In the calculated order, spins are parallel out to 2.97 Å, and opposed in half of the Fe–Fe pairs at 3.08 Å and in none at 3.31 Å. The real crystal's pattern can be another.", "It isn't an altermagnet, since a translation takes one spin's atoms to the other's, which makes the two spins' bands the same at every k-point. None of the orders that were searched is one.", "The remaining notes are on the crystal's structure and ground state.", "In its magnetic order, a distortion strains the crystal by up to 1.1%, which is averaged out in the structure that is given."]}}